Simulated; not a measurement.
{"formula": "MgAu4Zn2Ga", "space_group": "R-3m", "property": "optical response and colour of a metal", "method": {"name": "r²SCAN", "program": "dft", "known_error": "In our tests on 21 metals, its reflectance near 633 nm missed the measured one by 4 percentage points in the median, but by 19 to 28 in copper, TiN and AuAl₂, and in an earlier test by 38 in VN."}, "notes": ["The spectrum is that of independent particles, without local fields or spin–orbit coupling. The free electrons' damping isn't calculated, but taken as 0.1 eV. The transitions between bands are smeared by 0.1 eV, and their lifetimes, which would smooth peaks and dips, are left out.", "A reflectance is a flat surface's at normal incidence, and the colour is that of its mirror reflection in daylight. They and ε are means over polarisations. The film is free-standing and has that mean ε, and the sunlight is AM1.5G. The sphere is far smaller than the wavelength, and a value for a range is a mean over photon energy. The dip is the lowest clear local minimum from 390 to 750 nm, and its place is only rough.", "r²SCAN puts the filled d bands of Au too high, so any transitions from them begin too low, in a true metal by some tenths of an eV.", "The lowest plasmon is taken as the first energy at which ε₁ rises through zero with an ε₂ under 2, or under 5 if that zero is sharp. The strongest peak of energy loss can lie far higher. Over 8 eV ε₁ often grazes zero, so the plasmon can be many eV wide, and another zero could have counted. Its energy hasn't been tested against measurement."], "structure": {"cell": {"a": 4.509, "c": 22.224}, "sites": [["Mg", "3a", 0, 0, 0], ["Au", "6c", 0, 0, 0.1265], ["Au", "6c", 0, 0, 0.3785], ["Zn", "6c", 0, 0, 0.2546], ["Ga", "3b", 0, 0, 0.5]], "relaxed_in": "r²SCAN", "starting_structure": "a calculated one from the Alexandria database"}, "values": {"unscreened_plasma_energy_of_free_electrons_eV": 8.16, "least_unscreened_plasma_energy_over_polarisations_eV": 7.98, "polarisation_of_plasmon_and_onset": "none, as they are those of the mean ε", "lowest_plasmon_eV": 11.3, "interband_onset_eV": null, "reflectance_percent": {"450 nm": 80, "550 nm": 75, "633 nm": 75, "650 nm": 76}, "permittivity_at_633_nm": {"ε1": -21, "ε2": 23}, "dip_in_reflectance": {"wavelength_nm": 600, "reflectance_percent": 75}, "interband_ε2": {"0.5 eV": 60, "0.75 eV": 43, "1 eV": 35, "1.25 eV": 32, "1.5 eV": 29, "2 eV": 21, "3 eV": 6.6, "5 eV": 2.9}, "plasmonic_quality_−ε1/ε2_at_633_nm": 0.92, "colour_CIELAB": {"L*": 90, "a*": 0, "b*": -3, "C*": 3}, "sunlight_absorbed_by_an_opaque_piece_percent": 20, "daylight_through_a_10_nm_film_percent": 17, "width_of_hyperbolic_range_eV": 0.0, "absorption_of_a_small_sphere_in_water_um2_per_um3": {"400 to 700 nm": 9.4, "700 to 1350 nm": 2.5}, "mean_interband_ε2_from_800_to_2500_nm": 38}, "ground_state": {"method": "r²SCAN", "program": "dft", "energy_above_hull_meV_per_atom": 60, "magnetic_order": "none"}, "notes_on_the_results": {"notes": ["The free electrons' plasma energy is 8.16 eV (8.2 across c and 8.0 along c). With the transitions between bands, the lowest plasmon lies at 11.30 eV, where the mean ε₁ rises through zero and ε₂, with the free electrons' part, is 1.9.", "Up to 8 eV, the mean ε₂ of the transitions between bands has a local peak of 3.9 at 6.4 eV. It is already over 1 at 0.3 eV, the lowest energy that is looked at, so no onset is given. A clear window, in which it stays under 1 just above the plasmon, is looked for only where the plasmon lies under 5 eV.", "Between 0.5 and 5 eV, a small sphere of it in water absorbs with its most prominent peak at 4.41 eV, where its cross-section for each volume is 172 μm² per μm³ and ε is −3.2 + 2.5i. The sphere's plasmon needs ε₁ near −3.5 and a small ε₂."]}, "run_times": {"this_property": ["r²SCAN single point with independent-particle optics (8 atoms, 500 k-points, 103 bands, k·p interpolation between the k-points): 75 s on 4 vCPUs (AMD EPYC)."]}}